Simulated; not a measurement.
{"formula": "Cu2WSe4", "space_group": "I-42m", "property": "Seebeck coefficient against doping and temperature", "of": {"carriers": "electrons"}, "method": {"name": "Boltzmann equation at a constant relaxation time, on HSE06's bands with spin–orbit coupling, as our own script fitted them to its levels and r²SCAN's", "program": "The DFT code and BoltzTraP2 26.3.1", "known_error": "In our only tests with gaps over 1 eV in r²SCAN, on three oxides and TiCoSb, whose gaps reach 2.2 eV, it fell short of all 14 measured coefficients, typically by a third."}, "notes": ["BoltzTraP2 interpolated the bands from 173 k-points that symmetry leaves distinct, and misses further points near the edges by about 3 meV.", "Each mass is that of one parabolic band with as many electrons and the same conductivity or Seebeck coefficient.", "The values without an axis are for grains of all orientations side by side.", "While one sign of carrier conducts, the coefficient depends on how the relaxation time changes with energy, and not on its length. The second set of values has scattering in proportion to the density of states, which in doped crystals missed measurements by more, nearly always falling short, and sometimes had the wrong sign.", "Doping only moves the Fermi level in the static crystal's bands, which is crude at 10²¹ per cm³. Phonon drag and polarons are left out, and whether the crystal can be so doped or so heated isn't calculated.", "The remaining notes are on the crystal's structure and ground state.", "r²SCAN+rVV10 puts Cu's and Ag's filled d levels too high, so such a compound's gap is typically 0.6 to 1.1 eV too narrow, and can close."], "caution": "Some of these results are doubtful; see the notes after them.", "structure": {"cell": {"a": 5.517, "c": 10.797}, "sites": [["Cu", "4c", 0, 0.5, 0], ["W", "2a", 0, 0, 0], ["Se", "8i", 0.2433, 0.2433, 0.1305]], "relaxed_in": "r²SCAN+rVV10", "starting_structure": "a calculated one from the Materials Project"}, "values": {"net_doping_per_cm3": [1e+18, 1e+19, 1e+20, 1e+21], "seebeck_coefficient_microvolt_per_K": {"300 K": [-637, -440, -254, -120], "600 K": [-762, -564, -368, -187], "900 K": [-810, -612, -414, -221]}, "seebeck_coefficient_with_scattering_by_density_of_states_microvolt_per_K": {"300 K": [-538, -342, -161, -33], "600 K": [-661, -463, -269, -104], "900 K": [-734, -536, -339, -158]}, "seebeck_coefficient_by_axis_microvolt_per_K": {"a": {"300 K": [-640, -444, -259, -126], "600 K": [-769, -571, -375, -193], "900 K": [-816, -617, -419, -225]}, "c": {"300 K": [-631, -433, -245, -107], "600 K": [-748, -550, -354, -175], "900 K": [-799, -601, -403, -211]}}, "conductivity_over_relaxation_time_1e18_per_ohm_m_s": {"300 K": [0.013, 0.13, 1.3, 11], "600 K": [0.01, 0.1, 1.0, 9.1], "900 K": [0.0082, 0.082, 0.81, 7.5]}, "conductivity_over_relaxation_time_by_axis_1e18_per_ohm_m_s": {"a": {"300 K": [0.012, 0.12, 1.2, 11], "600 K": [0.01, 0.1, 1.0, 9.3], "900 K": [0.0083, 0.083, 0.83, 7.8]}, "c": {"300 K": [0.015, 0.14, 1.4, 11], "600 K": [0.01, 0.1, 1.0, 8.8], "900 K": [0.0079, 0.079, 0.78, 7.1]}}, "undoped_seebeck_coefficient_microvolt_per_K": {"900 K": 578}, "undoped_seebeck_coefficient_with_scattering_by_density_of_states_microvolt_per_K": {"900 K": 910}, "undoped_seebeck_coefficient_by_axis_microvolt_per_K": {"a": {"900 K": 681}, "c": {"900 K": 143}}, "undoped_conductivity_over_relaxation_time_1e18_per_ohm_m_s": {"900 K": 9.4e-05}, "undoped_conductivity_over_relaxation_time_by_axis_1e18_per_ohm_m_s": {"a": {"900 K": 0.00011}, "c": {"900 K": 5.4e-05}}, "undoped_carriers_of_each_sign_per_cm3": {"900 K": 2900000000000000.0}, "fermi_level_above_the_conduction_band_bottom_eV": {"300 K": [-0.12, -0.06, 0.01, 0.1], "600 K": [-0.31, -0.2, -0.07, 0.06], "900 K": [-0.54, -0.36, -0.18, 0.01]}, "conductivity_mass_in_electron_masses": {"300 K": [2.2, 2.2, 2.2, 2.6], "600 K": [2.8, 2.8, 2.8, 3.1], "900 K": [3.5, 3.5, 3.5, 3.7]}, "seebeck_mass_in_electron_masses": {"300 K": [3.0, 3.1, 3.3, 4.5], "600 K": [4.0, 4.0, 4.0, 4.3], "900 K": [3.9, 3.9, 3.9, 3.8]}, "highest_power_factor_over_relaxation_time_1e10_W_per_m_K2_s": {"300 K": 16, "600 K": 32, "900 K": 37}, "doping_at_that_power_factor_per_cm3": {"300 K": 1e+21, "600 K": 1e+21, "900 K": 1e+21}, "seebeck_coefficient_at_that_power_factor_microvolt_per_K": {"300 K": -120, "600 K": -187, "900 K": -221}, "gap_of_these_bands_eV": 1.89}, "ground_state": {"method": "r²SCAN+rVV10", "program": "dft", "energy_above_hull_meV_per_atom": 6, "magnetic_order": "none"}, "notes_on_the_results": {"notes": ["The bands are r²SCAN's, corrected by a fit to HSE06's own levels at 36 k-points. Near the edges the fit misses a point that is left out of it by about 6 meV, on average.", "The bands have a gap of 1.89 eV, against a gap of 1.35 eV in r²SCAN with spin–orbit coupling.", "Within 0.3 eV of their bottom, the conduction bands have minima at a point near k = (0.07, 0, 0.99) (one valley, in one spin–orbit branch), at the zone-boundary point k = (0, 0, 1) (one valley, shared by 3 bands of one spin, 0.02 eV higher) and at a point near k = (0.32, 0.32, 0) (4 valleys, in one spin–orbit branch, 0.18 eV higher). Here k is in the reciprocal axes of the conventional cell. Valleys with a barrier of under 15 meV between them count as one. Where the coupling parts the spins, a valley that is named for a point may lie beside it.", "The undoped values hang on the gap, and the coefficient above all on the assumption that electrons and holes have the same relaxation time. At 900 K they hold only for a perfect crystal, since a real one's defects can outnumber so few carriers. At 900 K the coefficient can be tens of μV/K off, since the sums count no state over 18 kT from the Fermi level. At 300 and 600 K the gap is too wide for the sums to give them.", "The highest power factor is sought among the dopings of 10¹⁷ to 10²¹ per cm³ that give the coefficient the carriers' own sign, and leave the Fermi level within 0.5 eV of the gap. At 300, 600 and 900 K it is still rising at one of those limits."]}, "run_times": {"this_property": ["r²SCAN single point, 2 runs (7 atoms): 7 s (75 k-points) and 15 s (245 k-points) on 4 vCPUs (AMD EPYC).", "r²SCAN single point with band energies, 2 runs (7 atoms, 75 k-points): 13 s (bands at 34 k-points) and 20 s (bands at 63 k-points) on 4 vCPUs (AMD EPYC).", "r²SCAN+SOC single point with band energies, 4 runs (7 atoms, 75 k-points): from 12 s (bands at 25 k-points) to 34 s (bands at 119 k-points) on 16 vCPUs, summing to 75 s.", "r²SCAN+SOC single point with band energies, 2 runs (7 atoms, 75 k-points): 15 s (bands at 5 k-points) and 22 s (bands at 6 k-points) on 4 vCPUs (Intel Xeon 6975P-C).", "Gaussian-process model of a hybrid's correction to the bands, 3 runs: 1 s each on 4 vCPUs (AMD EPYC), summing to 3 s.", "HSE06+SOC single point with band energies, 2 runs (7 atoms, 3×3×3 k-mesh, light settings): 89 s (bands at 12 k-points) and 3.4 min (bands at 18 k-points) on 16 vCPUs.", "BoltzTraP2, band interpolation and Boltzmann transport (7 atoms, 16 bands, 173 irreducible k-points): 5 s on 4 vCPUs (AMD EPYC).", "BoltzTraP2, band interpolation and search for valleys (7 atoms, 16 bands, 173 irreducible k-points): 2 s on 4 vCPUs (AMD EPYC).", "Together these used 1.7 vCPU-hours."]}}